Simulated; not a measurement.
{"step": "HF* → F* + H*", "covered_by": "F*, 21 in the cell, or 16.9 a nm²", "face": "tetragonal MoSi₂(112)", "about": "Part of a network of reactions for the thermal atomic layer deposition of MoSi2 on itself. The slab was cut from the crystal at rev-vdW-DF2's lattice (a = 3.215, c = 7.867 Å), and is 8.3 Å thick, with its lowest 57% of atoms held and Si outermost. In rev-vdW-DF2 it had the lowest surface energy of 19 endings of 9 low-index faces that aren't polar, each in its smallest cell, at chemical potentials midway between those of the film's equilibria with its two neighbouring solids. In rev-vdW-DF2's tests of this slab with Cl, CO and an adatom, a finer k-mesh than the energies' moved an energy of adsorption by up to 0.02 eV (1.8%), a wider cell (where the site was the same) by 0.03 eV (2.3%), and more held layers by 0.09 eV (7.4%), where the percentages are of those energies' mean size. Its outer atoms shift off their symmetric places, in patterns that lie within 0.02 eV a cell of one another. The film is taken to be this form of the crystal, though it may grow in another, or be amorphous.", "method": "Plane-wave PAW DFT in our DFT code. rev-vdW-DF2 made the structures and vibrations, from starts that learned potentials proposed, and r²SCAN+rVV10, optB88-vdW and RPBE are single points on those structures. optB88-vdW is close kin to rev-vdW-DF2, so their agreement shows little. RPBE has no dispersion, so it binds large fragments too weakly, to the slab and to each other. A star marks what is adsorbed. Energies are electronic, with no zero-point energy unless they say so. PET-MAD ran with D3 dispersion. The slab is Mo24Si60, with its lowest 48 atoms held, in a cell of 1.24 nm² by 25 Å, with a dipole correction. Its k-mesh is 2×2 shifted for structures and 3×3 for energies, which are extrapolated from a Gaussian smearing of 0.2 eV. Each energy had a search for lower electronic states. rev-vdW-DF2's also tested for a magnet, and the other methods have spin only where it found one. In a bond or a structure the slab's atoms are marked (s) and the layer's (l), and z is from the slab's highest atom under the layer alone. Atoms count as bonded within 1.22 times the sum of their covalent radii plus 0.1 Å, and hollows of different stacking aren't told apart. Wavenumbers are with the slab held still, so by the reduced mass the stretch of a bond to one of its atoms is too low, by up to about half where that atom is much the lighter. The layer is held still too, so the stretch of a heavy atom's bond to one of its light atoms can be several times too low. The layer's copies are spectators, and whatever the equation names is added to them. Every structure has that same count, which stay whole on the slab but are arranged anew, and its energy is taken against the layer alone, as its own search arranged it, which needn't be the lowest way. What is added can squeeze the spectators into the rest of a small cell, which can cost more than on a wide face at this coverage. Only a metal atom that is added, bare or in a complex, may bond to spectators, and not if one of its ligands is their like. Any other bond to one counts as another species, and so as another step. Whether such a layer would form, or last at a process's temperature, isn't tested here. Each reactant and product is at its lowest found, in a cell of its own with the whole layer.", "the_layer_alone_in_rev-vdW-DF2": {"copies_by_their_bonds": {"F to 1 Si": 11, "F to 2 Si": 6, "F to 1 Mo and 1 Si": 4}, "it_rebuilds_the_face": "It moves atoms of the slab by up to about 1.4 Å."}, "search": "The learned potential PET-MAD began 18 scans and 40 guesses with the bonds half made, tried tops in 96 further arrangements of the spectators, and refined the lowest. DFT tried 2 of its lowest paths, and a lower one may exist. Moves between sites, of the spectators too, are taken to be faster than the step.", "known_errors": ["Against 15 barriers of small molecules on Ru, Rh, Ir and NiAl, derived from measurements (three are those of functionals that match molecular beams, one of them RPBE), the mean absolute error was 0.41 eV (46% of the mean size) in rev-vdW-DF2, 0.50 (55%) in r²SCAN+rVV10, 0.35 (39%) in optB88-vdW and 0.16 (18%) in RPBE. On average rev-vdW-DF2 put the 7 from the gas 0.56 eV (77%) too low, the 5 splittings on the surface 0.29 eV (31%) too low and the 3 recombinations 0.28 eV (22%) too high. In rev-vdW-DF2, 29 differences between them of over 0.2 eV (0.87 on average) were 58% off, and 86% had the right sign. So rev-vdW-DF2 missed our pass mark (0.2 eV and 25%, with differences under 50% off and 85% right in sign). RPBE met it. Trends between faces are barely tested. No measured case had a halogen, a precursor or a large ligand, or was on Mo or a silicide.", "That check is of clean faces. Among spectators only two values were checked, water's binding among O on Ru and CO's barrier to burning among O on Rh (with 0.44 of a layer, against the measured 0.5), and the mean absolute error was 0.18 eV (20% of the mean size) in rev-vdW-DF2, 0.33 (37%) in r²SCAN+rVV10, 0.18 (21%) in optB88-vdW and 0.27 (30%) in RPBE. These are too few for a pass.", "A lower arrangement may exist. A fragment that is no step's reactant has seldom had such a start.", "Of 161 random states and tops on covered faces, a search twice as long from another seed found one lower by over 0.1 eV for 29 (18%), by 1.12 eV at most, and only a higher one for 25. It found one for 1 of the 2 that had none.", "In 14 random cases with no spin in the narrower cells, VASP's r²SCAN+rVV10 gave the saddles' heights over their two ends within 0.008 eV of this program's on average (1.0% of their mean size), and 0.04 eV at worst."], "outcome": "The top is a saddle that was converged on DFT's forces, with a negative curvature along its mode. DFT relaxations from its two sides gave the structures before and after it. Those could stop at 0.05 eV/Å, so either may be a shelf and no true minimum.", "top_above_the_reactants_eV": {"covered": {"rev-vdW-DF2": 1.13, "r²SCAN+rVV10": 0.92, "optB88-vdW": 1.17, "RPBE": 1.48, "range": "0.56 eV, 48% of their mean size (0.25 eV without RPBE)"}, "clean": {"rev-vdW-DF2": 0.35, "r²SCAN+rVV10": 0.33, "optB88-vdW": 0.38, "RPBE": 0.49}}, "top_above_the_free_molecule_eV": {"covered": {"rev-vdW-DF2": 0.88, "r²SCAN+rVV10": 0.62, "optB88-vdW": 0.88, "RPBE": 1.48, "range": "0.86 eV, 89% of their mean size (0.26 eV without RPBE)", "signs": "agree"}, "clean": {"rev-vdW-DF2": 0.08, "r²SCAN+rVV10": 0.03, "optB88-vdW": 0.1, "RPBE": 0.4}}, "top_above_the_products_eV": {"covered": {"rev-vdW-DF2": 1.54, "r²SCAN+rVV10": 1.57, "optB88-vdW": 1.69, "RPBE": 1.64, "range": "0.15 eV, 9% of their mean size (0.15 eV without RPBE)"}, "clean": {"rev-vdW-DF2": 2.33, "r²SCAN+rVV10": 2.53, "optB88-vdW": 2.44, "RPBE": 2.41}}, "reaction_energy_eV": {"covered": {"rev-vdW-DF2": -0.41, "r²SCAN+rVV10": -0.65, "optB88-vdW": -0.52, "RPBE": -0.16, "range": "0.49 eV, 113% of their mean size (0.24 eV without RPBE)", "signs": "agree"}, "clean": {"rev-vdW-DF2": -1.98, "r²SCAN+rVV10": -2.2, "optB88-vdW": -2.05, "RPBE": -1.92}}, "rise_of_the_top_from_the_clean_face_eV": {"rev-vdW-DF2": 0.8, "r²SCAN+rVV10": 0.58, "optB88-vdW": 0.79, "RPBE": 1.09, "range": "0.51 eV, 63% of their mean size (0.22 eV without RPBE)", "signs": "agree"}, "rates": {"about": "By transition-state theory, at kT/h over the highest in free energy of the top and the two sides, with no tunnelling, diffusion or count of equivalent paths. Where two fragments meet, a constant is per site, and is to be multiplied by both coverages. The adsorbate's atoms vibrate harmonically on a rigid slab, with imaginary modes and those under 50 cm⁻¹ raised to that, which understates the entropy of what is loosely bound. They leave out the layer's own vibrations and the entropy of its arrangements.", "°C": [200, 300, 400], "forward": {"rev-vdW-DF2_zero_point_change_to_the_top_eV": -0.12, "rev-vdW-DF2_prefactor_over_the_top_at_300_°C_per_s": "2.0e+11", "log10_rate_constant_per_s": {"rev-vdW-DF2": [0.6, 2.4, 3.7], "r²SCAN+rVV10": [2.7, 4.2, 5.2], "optB88-vdW": [0.1, 2.0, 3.4], "RPBE": [-3.2, -0.7, 1.1], "range": [5.9, 4.9, 4.1], "range_without_RPBE": [2.6, 2.2, 1.8]}}, "backward": {"rev-vdW-DF2_zero_point_change_to_the_top_eV": -0.09, "rev-vdW-DF2_prefactor_over_the_top_at_300_°C_per_s": "9.8e+12", "log10_rate_constant_per_s": {"rev-vdW-DF2": [-2.5, 0.3, 2.2], "r²SCAN+rVV10": [-2.9, -0.1, 1.9], "optB88-vdW": [-4.2, -1.1, 1.0], "RPBE": [-3.6, -0.7, 1.4], "range": [1.7, 1.4, 1.2], "range_without_RPBE": [1.7, 1.4, 1.2]}}, "from_the_gas": {"about": "Of an ideal gas that is trapped at every collision, and then either leaves or takes this step, on 15 sites a nm². It assumes a free way to where the path begins, which may be a ready hole in the layer, so the real chance may be orders of magnitude lower.", "collisions_per_site_and_s_at_10_Pa": [18000.0, 16000.0, 15000.0], "log10_chance_per_collision_if_the_way_in_is_free": {"rev-vdW-DF2": [-11.5, -9.9, -8.8], "r²SCAN+rVV10": [-8.6, -7.6, -6.8], "optB88-vdW": [-11.5, -9.9, -8.8], "RPBE": [-17.9, -15.2, -13.3], "range": [9.3, 7.6, 6.5], "range_without_RPBE": [2.9, 2.3, 2.0]}}}, "in_rev-vdW-DF2": {"apart": {"HF*": "it lies clear of the slab", "F*": "F to 1 Si", "H*": "H to 1 Mo and 1 Si"}, "along_the_path": {"before": {"eV_against_the_top_on_the_structures_mesh": -0.79, "parting_F1–H2_Å": 0.94, "bonded": "it lies clear of the slab"}, "top": {"eV_against_the_top_on_the_structures_mesh": 0.0, "parting_F1–H2_Å": 1.15, "bonded": "F to 1 Si"}, "after": {"eV_against_the_top_on_the_structures_mesh": -1.38, "parting_F1–H2_Å": 2.66, "bonded": "F to 1 Si; H to 1 Mo and 1 Si"}}, "at_the_top": {"bonds_to_the_slab_Å": {"F1–Si(s)": [1.94]}, "own_bonds_Å": {"F1–H2": 1.15}, "bader_charge_e": -0.38, "bader_charges_e": {"F1": -0.73, "H2": 0.35}, "work_function_eV": {"the_layer_alone": 6.63, "with_it": 6.59}, "wavenumbers_cm-1": "821i 218 257 456 735 1243", "to_the_nearest_spectators_Å": ["H2–F(l) 2.39", "F1–F(l) 2.45", "F1–F(l) 2.67"], "structure_Å": "F1 0.00 0.00 0.48; H2 0.59 -0.84 -0.05; Si(s) 0.56 0.88 -1.16; F(l) -0.12 -2.93 0.86; F(l) 1.54 1.80 -0.17; F(l) -2.43 0.96 -0.11"}}, "doubts": ["Some of these results are doubtful; see the notes after them."], "notes_on_the_results": {"doubts": ["HF*, with the layer, moves an atom of the slab by about 1.36 Å, so it doesn't simply lie on the face as that was cut.", "F*, with the layer, moves an atom of the slab by about 1.46 Å, so it doesn't simply lie on the face as that was cut.", "H*, with the layer, moves an atom of the slab by about 1.49 Å, so it doesn't simply lie on the face as that was cut.", "The top, with the layer, moves an atom of the slab by about 1.43 Å, so it doesn't simply lie on the face as that was cut.", "The clean face's top moves distant atoms of the slab by up to 0.45 Å, so its energy may include a change of the face itself."]}, "run_times": ["a search for a fragment's layers with the learned potential PET-MAD (113 atoms): 2,383 s on 16 vCPUs (AMD EPYC).", "anneals by molecular dynamics, and relaxations with a learned potential, and not DFT (105 atoms): 128 s on one shared H100.", "relaxations with a learned potential, and not DFT (105 atoms): 2 s on one shared H100.", "rev-vdW-DF2 relaxation of a slab in our DFT code, 5 runs (105 atoms): 60 to 146 s each on 16 vCPUs (AMD EPYC).", "rev-vdW-DF2 single point on a slab in our DFT code, with a search for lower electronic states, 3 runs (105 to 107 atoms): 41 to 323 s each on 16 vCPUs (AMD EPYC, Intel Xeon).", "a search for a fragment's poses with the learned potential PET-MAD (86 atoms): 146 s on 16 vCPUs (AMD EPYC).", "a search for a step's saddles with the learned potential PET-MAD, 2 runs (86 to 107 atoms): 1,653 to 3,677 s each on 16 vCPUs (AMD EPYC, Intel Xeon).", "a search for a fragment's poses among spectators with the learned potential PET-MAD (107 atoms): 970 s on 16 vCPUs (Intel Xeon).", "rev-vdW-DF2 search for a saddle and its ends in our DFT code, with the learned potential PET-MAD choosing the steps (107 atoms): 430 s on 16 vCPUs (AMD EPYC).", "r²SCAN+rVV10 single point on a slab in our DFT code, with a search for lower electronic states, 2 runs (105 to 107 atoms): 104 to 260 s each on 16 vCPUs (AMD EPYC, Intel Xeon).", "optB88-vdW single point on a slab in our DFT code, with a search for lower electronic states, 2 runs (105 to 107 atoms): 36 to 70 s each on 16 vCPUs (AMD EPYC, Intel Xeon).", "RPBE single point on a slab in our DFT code, with a search for lower electronic states, 2 runs (105 to 107 atoms): 29 to 30 s each on 16 vCPUs (AMD EPYC).", "rev-vdW-DF2 force constants of an adsorbate by finite differences in our DFT code (107 atoms): 312 s on 16 vCPUs (Intel Xeon)."]}